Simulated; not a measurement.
{"formula": "HfTi2NiPd3As4", "space_group": "Pm", "property": "electric field gradients and quadrupole couplings", "method": {"name": "r²SCAN", "program": "our DFT code", "known_error": "In our tests on 74 crystals, 83 quadrupole couplings of various elements lay typically 10% from the measured ones, and within 25% four times in five, though small ones can be far off."}, "notes": ["The gradients are for atoms at rest. Vzz is the tensor's principal value of largest size. A coupling is the size of eQVzz/h, for the isotope's tabulated quadrupole moment Q (Stone, IAEA, INDC(NDS)-0833, 2021). A site's number counts its element's sites in the structure's order.", "Spin–orbit coupling is left out, which can move the gradients at and beside Hf. In our tests it moved some heavy elements' by next to nothing, and Bi's in Bi₂Se₃ by over half.", "The gradient at Ni is less sure than the known error says. In our repeats of gradients over 0.3 × 10²¹ V/m² that passed our other checks, our DFT code's and VASP's sizes differed by over a quarter at 17 of 48 sites of Ni and 12 of 44 of Ir, against 4% of all others."], "caution": "Some of these results are doubtful; see the notes after them.", "structure": {"cell": {"a": 6.404, "b": 3.773, "c": 7.554, "beta": 92.29}, "sites": [["Hf", "1a", 0, 0, 0], ["Ti", "1a", 0.4986, 0, 0.1255], ["Ti", "1b", 0.9193, 0.5, 0.628], ["Ni", "1b", 0.3053, 0.5, 0.875], ["Pd", "1a", 0.1006, 0, 0.381], ["Pd", "1a", 0.5955, 0, 0.7408], ["Pd", "1b", 0.8221, 0.5, 0.2529], ["As", "1a", 0.2025, 0, 0.698], ["As", "1a", 0.6811, 0, 0.4313], ["As", "1b", 0.2393, 0.5, 0.1867], ["As", "1b", 0.6953, 0.5, 0.936]], "relaxed_in": "r²SCAN", "starting_structure": "a calculated one from the Open Quantum Materials Database"}, "values": {"sites": {"Hf": {"Vzz_1e21_V_per_m2": -7.8, "asymmetry": 0.08, "isotope": "177Hf", "quadrupole_coupling_size_MHz": 636, "highest_NQR_line_MHz": 136}, "Ti1": {"Vzz_1e21_V_per_m2": -1.14, "asymmetry": 0.39, "isotope": "49Ti", "quadrupole_coupling_size_MHz": 6.83, "highest_NQR_line_MHz": 1.44}, "Ti2": {"Vzz_1e21_V_per_m2": -2.69, "asymmetry": 0.95, "isotope": "49Ti", "quadrupole_coupling_size_MHz": 16.1, "highest_NQR_line_MHz": 3.11}, "Ni": {"Vzz_1e21_V_per_m2": 0.74, "asymmetry": 0.34, "isotope": "61Ni", "quadrupole_coupling_size_MHz": 2.9, "highest_NQR_line_MHz": 1.48}, "Pd1": {"Vzz_1e21_V_per_m2": null}, "Pd2": {"Vzz_1e21_V_per_m2": null}, "Pd3": {"Vzz_1e21_V_per_m2": null}, "As1": {"Vzz_1e21_V_per_m2": 3.12, "asymmetry": 0.88, "Vzz_axis": "towards a neighbouring Pd", "isotope": "75As", "quadrupole_coupling_size_MHz": 23.5, "highest_NQR_line_MHz": 13.2}, "As2": {"Vzz_1e21_V_per_m2": -12.9, "asymmetry": 0.9, "Vzz_axis": "towards a neighbouring Ti", "isotope": "75As", "quadrupole_coupling_size_MHz": 97.0, "highest_NQR_line_MHz": 54.7}, "As3": {"Vzz_1e21_V_per_m2": 10.0, "asymmetry": 0.1, "Vzz_axis": "at 13° to its shortest bond (to Ni)", "isotope": "75As", "quadrupole_coupling_size_MHz": 75.5, "highest_NQR_line_MHz": 37.8}, "As4": {"Vzz_1e21_V_per_m2": 5.65, "asymmetry": 0.09, "Vzz_axis": "towards a neighbouring Pd", "isotope": "75As", "quadrupole_coupling_size_MHz": 42.5, "highest_NQR_line_MHz": 21.3}}}, "ground_state": {"method": "r²SCAN", "program": "our DFT code", "energy_above_hull_meV_per_atom": 38, "magnetic_order": "none"}, "notes_on_the_results": {"notes": ["In 10²¹ V/m², Vzz comes out as −4.18 (asymmetry 0.26) at Pd1, −3.88 (asymmetry 0.39) at Pd2 and +2.64 (asymmetry 0.25) at Pd3. That isn't given as a value, since it's what is left of large parts that cancel, on which our codes have disagreed.", "By Löwdin's projections, As2's p orbital along the axis of Vzz holds 1.34 electrons, and the two across it 1.21 each on average; As3's p orbital along the axis of Vzz holds 1.23 electrons, and the two across it 1.31 each on average; As4's p orbital along the axis of Vzz holds 1.28 electrons, and the two across it 1.32 each on average. These counts move charge from anions to cations, so they compare only between sites with like neighbours, and to about 0.03 electron. In our tests an imbalance of under 0.2 electron followed the gradient poorly.", "At Hf, Ti1, Ti2 and Ni, a coarser mesh of k-points may change the gradient by up to a quarter, or by 0.04 × 10²¹ V/m² where it is small.", "Where the asymmetry is near 1, Vzz's sign and axis say little."]}, "run_times": {"this_property": ["Our DFT code, r²SCAN single point with electric field gradients, 2 runs (11 atoms): 48 s (480 k-points) and 2.4 min (1,008 k-points) on 16 vCPUs (Intel Xeon).", "Our DFT code, r²SCAN single point (11 atoms, 480 k-points): 49 s on 16 vCPUs (Intel Xeon).", "Together these used 64 vCPU-minutes."]}}